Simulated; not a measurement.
{"formula": "NbFe2B", "space_group": "Cmcm", "property": "electric field gradients and quadrupole couplings", "method": {"name": "r²SCAN", "program": "dft", "known_error": "In our tests on 74 crystals, none a known magnet or with a U, 83 quadrupole couplings lay typically 10% from the measured ones, but small ones can be far off, and in four salts with nearly degenerate d orbitals Fe's Mössbauer splittings were mostly 1.6 to 3 times too large."}, "notes": ["The gradients are for atoms at rest. Vzz is the tensor's principal value of largest size. A coupling is the size of eQVzz/h, for the isotope's tabulated quadrupole moment Q (Stone, IAEA, INDC(NDS)-0833, 2021).", "The gradients are those of the magnetic state, whose order, uneven filling of the orbitals or slight distortion can give a site a gradient or an asymmetry that the structure's symmetry forbids. Where it makes a site's atoms differ, the largest is given. An NQR line leaves out the hyperfine field of that order, which would split it.", "The remaining notes are on the crystal's structure and ground state.", "r²SCAN puts the magnetic metals Cr, Fe and Co too low in energy beside many of their compounds, so one that has been made can seem unstable, most of all where that element is among its competing phases.", "r²SCAN can give a metal moments that are too large, or that the real one lacks, and can choose the wrong order."], "caution": "Some of these results are doubtful; see the notes after them.", "values": {"sites": {"Nb": {"Vzz_1e21_V_per_m2": 3.98, "asymmetry": 0.55, "isotope": "93Nb", "quadrupole_coupling_size_MHz": 30.8, "highest_NQR_line_MHz": 5.0}, "Fe": {"Vzz_1e21_V_per_m2": 1.8, "asymmetry": 0.88}, "B": {"Vzz_1e21_V_per_m2": 0.07, "asymmetry": 0.71, "Vzz_axis": "along b", "isotope": "11B", "quadrupole_coupling_size_MHz": 0.067, "highest_NQR_line_MHz": 0.036}}}, "structure": {"cell": {"a": 3.097, "b": 8.785, "c": 6.589}, "sites": [["Nb", "4c", 0, 0.0541, 0.25], ["Fe", "8f", 0, 0.3478, 0.0543], ["B", "4c", 0, 0.7693, 0.25]], "relaxed_in": "r²SCAN", "starting_structure": "a calculated one from the Alexandria database"}, "ground_state": {"method": "r²SCAN", "program": "dft", "energy_above_hull_meV_per_atom": 111, "magnetic_order": "antiferromagnetic"}, "notes_on_the_results": {"notes": ["By Löwdin's projections, B's p orbital along the axis of Vzz holds 0.97 electrons, and the two across it 0.96 each on average. These counts move charge from anions to cations, so they compare only between sites with like neighbours, and to about 0.03 electron. In our tests an imbalance of under 0.2 electron followed the gradient poorly.", "At Nb and Fe, a coarser mesh of k-points may change the gradient by up to a quarter, or by 0.04 × 10²¹ V/m² where it is small.", "Where the asymmetry is near 1, Vzz's sign and axis say little.", "The remaining notes are on the crystal's structure and ground state.", "Against the structure on which the magnetic orders were first compared, the lowest one's relaxation strains the crystal by up to 1.1% and shifts atoms by up to 0.07 Å."]}, "run_times": {"this_property": ["r²SCAN single point with electric field gradients, 2 runs (16 atoms, spin-polarised): 29 s (480 k-points) and 58 s (1,020 k-points) on 16 vCPUs (AMD EPYC).", "r²SCAN single point (16 atoms, 480 k-points, spin-polarised): 40 s on 16 vCPUs (AMD EPYC).", "Together these used 34 vCPU-minutes."]}}